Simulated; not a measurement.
{"formula": "PtSnF6", "space_group": "C2/m", "property": "Bader charges", "method": {"name": "r²SCAN+rVV10, with Bader's analysis of the density", "program": "our DFT code", "known_error": "In our tests on over 100 crystals, our DFT code's and VASP's mean charges of an element differed by 0.01 e in the median, and by about 0.3 e at most, in perchlorates, where our DFT code's match a calculation with all the electrons."}, "notes": ["A Bader charge is not an oxidation state: in a salt it's usually smaller, and in an alloy it also counts how the atoms share the space.", "Our own script averages the atoms' charges, and gives any maximum of the density on a bond between two like atoms of a non-metal or metalloid to those atoms.", "The values leave out spin–orbit coupling.", "The remaining notes are on the crystal's structure and ground state.", "In our tests on compounds of Rh, Ir, Pd, Pt or Au with oxygen or a halogen, the gap in r²SCAN+rVV10 was typically 30 to 50% narrower than HSE06's, which may itself be too wide.", "With spin–orbit coupling a gap in r²SCAN+rVV10 is usually too narrow, so it needn't be nearer the real one than the gap without."], "caution": "The crystal's structure or ground state is in some doubt; see the notes after the results.", "values": {"mean_charges_e": {"Pt": 1.21, "Sn": 2.83, "F": -0.67}, "mean_basin_volumes_Å3": {"Pt": 21.1, "Sn": 9.5, "F": 13.8}}, "structure": {"cell": {"a": 8.936, "b": 5.595, "c": 4.811, "beta": 109.67}, "sites": [["Pt", "2a", 0, 0, 0], ["Sn", "2d", 0, 0.5, 0.5], ["F", "4i", 0.3107, 0, 0.595], ["F", "8j", 0.0948, 0.2462, 0.8111]], "relaxed_in": "r²SCAN+rVV10", "starting_structure": "a calculated one from the Alexandria database"}, "ground_state": {"method": "r²SCAN+rVV10", "program": "our DFT code", "energy_above_hull_meV_per_atom": 91, "magnetic_order": "none"}, "notes_on_the_results": {"notes": ["The remaining notes are on the crystal's structure and ground state.", "The crystal's relaxation moved far from the starting structure.", "The crystal's relaxation began in space group P-1 with 8 atoms in the primitive cell, and ended within 0.03 Å of the higher symmetry of space group C2/m."]}, "run_times": {"this_property": ["Our DFT code, r²SCAN+rVV10 single point with Bader charges (8 atoms, 378 k-points): 8 s on 16 vCPUs (AMD EPYC)."]}}